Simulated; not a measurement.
{"series": "recombinative desorption, as the face changes (reaction: F* + H* → HF(g); crystal: Si; cover of the other sites: none; site's atoms: Ge and Ge)", "what_changes": "the face", "about": "These values are gathered from the members' own records, and the series may have further members that aren't given here. A pair of members is compared in the methods that have both. The methods disagree on it if two put it in opposite orders, each by more than any stated margin, and it's otherwise too close to tell if one is within that margin. Signs are counted likewise. A percentage is null where the mean size is within the margin. Agreement between methods doesn't show that they're right.", "quantities": [{"quantity": "the barrier from the lowest earlier minimum on the surface to the saddle, in eV", "methods_and_checks": ["Plane-wave PAW DFT on slabs in the DFT code, with no zero-point terms. A learned potential proposed the structures, r²SCAN+rVV10 converged them, and any other method is a single point on those. This sort of step missed our check against measurements. Against 6 measured barriers to the desorption of H₂ from Si, Ge and diamond, and of HCl and HBr from Ge, with zero-point terms added and the lowest of our mechanisms for each, r²SCAN+rVV10 was off by 0.33 eV on average (15% of their mean size), and too high in 4. On the same structures the error was 0.34 eV (15%) in HSE06-D3(BJ), 0.43 eV (19%) in rev-vdW-DF2, 0.49 eV (21%) in RPBE. Of 8 differences over 0.3 eV between those cases, r²SCAN+rVV10 had the right sign in 8, and was off by 0.63 eV (39%) on average. Most of the references rest on desorption peaks with an assumed prefactor, and are uncertain by about 15%. The largest misses, on diamond, are each for one mechanism. RPBE has no dispersion term, so can put a state that dispersion binds, as it does a large adsorbed molecule, far too high. The methods' agreement is therefore also counted without it."], "members": [{"member": "(001)-2×1, at the two atoms of one dimer (Ge–F and Ge–H)", "r²SCAN+rVV10": 1.71, "HSE06-D3(BJ)": 1.76, "rev-vdW-DF2": 1.51, "RPBE": 1.57}, {"member": "(111)-2×2 with adatoms, at an adatom and the nearest rest atom (Ge–F and Ge–H)", "r²SCAN+rVV10": 1.76, "HSE06-D3(BJ)": 1.83, "rev-vdW-DF2": 1.72, "RPBE": 1.83}], "agreement": {"margin": 0.03, "all methods but RPBE": {"on_each_member's_sign": {"agree": 2, "disagree": 0}, "on_each_pair's_order": {"agree": 1, "disagree": 0}}, "all methods": {"on_each_member's_sign": {"agree": 2, "disagree": 0}, "on_each_pair's_order": {"agree": 1, "disagree": 0}}, "HSE06-D3(BJ) against r²SCAN+rVV10": {"on_each_member's_sign": {"agree": 2, "disagree": 0}, "on_each_pair's_order": {"agree": 1, "disagree": 0}, "mean_difference": 0.06, "mean_absolute_difference_as_percent_of_the_mean_size": 3.5, "mean_absolute_difference_in_changes_between_members_as_percent_of_their_mean_size": 40.0}, "rev-vdW-DF2 against r²SCAN+rVV10": {"on_each_member's_sign": {"agree": 2, "disagree": 0}, "on_each_pair's_order": {"agree": 1, "disagree": 0}, "mean_difference": -0.12, "mean_absolute_difference_as_percent_of_the_mean_size": 6.9, "mean_absolute_difference_in_changes_between_members_as_percent_of_their_mean_size": 320.0}, "RPBE against r²SCAN+rVV10": {"on_each_member's_sign": {"agree": 2, "disagree": 0}, "on_each_pair's_order": {"agree": 1, "disagree": 0}, "mean_difference": -0.035, "mean_absolute_difference_as_percent_of_the_mean_size": 6.1, "mean_absolute_difference_in_changes_between_members_as_percent_of_their_mean_size": 420.0}}}, {"quantity": "the largest rise on the whole way from the reactants to the products, any desorption included, in eV", "methods_and_checks": ["Plane-wave PAW DFT on slabs in the DFT code, with no zero-point terms. A learned potential proposed the structures, r²SCAN+rVV10 converged them, and any other method is a single point on those. This sort of step missed our check against measurements. Against 6 measured barriers to the desorption of H₂ from Si, Ge and diamond, and of HCl and HBr from Ge, with zero-point terms added and the lowest of our mechanisms for each, r²SCAN+rVV10 was off by 0.33 eV on average (15% of their mean size), and too high in 4. On the same structures the error was 0.34 eV (15%) in HSE06-D3(BJ), 0.43 eV (19%) in rev-vdW-DF2, 0.49 eV (21%) in RPBE. Of 8 differences over 0.3 eV between those cases, r²SCAN+rVV10 had the right sign in 8, and was off by 0.63 eV (39%) on average. Most of the references rest on desorption peaks with an assumed prefactor, and are uncertain by about 15%. The largest misses, on diamond, are each for one mechanism. RPBE has no dispersion term, so can put a state that dispersion binds, as it does a large adsorbed molecule, far too high. The methods' agreement is therefore also counted without it."], "members": [{"member": "(001)-2×1, at the two atoms of one dimer (Ge–F and Ge–H)", "r²SCAN+rVV10": 1.71, "HSE06-D3(BJ)": 1.76, "rev-vdW-DF2": 1.51, "RPBE": 1.57}, {"member": "(111)-2×2 with adatoms, at an adatom and the nearest rest atom (Ge–F and Ge–H)", "r²SCAN+rVV10": 1.76, "HSE06-D3(BJ)": 1.83, "rev-vdW-DF2": 1.72, "RPBE": 1.83}], "agreement": {"margin": 0.03, "all methods but RPBE": {"on_each_member's_sign": {"agree": 2, "disagree": 0}, "on_each_pair's_order": {"agree": 1, "disagree": 0}}, "all methods": {"on_each_member's_sign": {"agree": 2, "disagree": 0}, "on_each_pair's_order": {"agree": 1, "disagree": 0}}, "HSE06-D3(BJ) against r²SCAN+rVV10": {"on_each_member's_sign": {"agree": 2, "disagree": 0}, "on_each_pair's_order": {"agree": 1, "disagree": 0}, "mean_difference": 0.06, "mean_absolute_difference_as_percent_of_the_mean_size": 3.5, "mean_absolute_difference_in_changes_between_members_as_percent_of_their_mean_size": 40.0}, "rev-vdW-DF2 against r²SCAN+rVV10": {"on_each_member's_sign": {"agree": 2, "disagree": 0}, "on_each_pair's_order": {"agree": 1, "disagree": 0}, "mean_difference": -0.12, "mean_absolute_difference_as_percent_of_the_mean_size": 6.9, "mean_absolute_difference_in_changes_between_members_as_percent_of_their_mean_size": 320.0}, "RPBE against r²SCAN+rVV10": {"on_each_member's_sign": {"agree": 2, "disagree": 0}, "on_each_pair's_order": {"agree": 1, "disagree": 0}, "mean_difference": -0.035, "mean_absolute_difference_as_percent_of_the_mean_size": 6.1, "mean_absolute_difference_in_changes_between_members_as_percent_of_their_mean_size": 420.0}}}, {"quantity": "the reaction energy, in eV", "methods_and_checks": ["Plane-wave PAW DFT on slabs in the DFT code, with no zero-point terms. A learned potential proposed the structures, r²SCAN+rVV10 converged them, and any other method is a single point on those. This sort of step missed our check against measurements. Against 6 measured barriers to the desorption of H₂ from Si, Ge and diamond, and of HCl and HBr from Ge, with zero-point terms added and the lowest of our mechanisms for each, r²SCAN+rVV10 was off by 0.33 eV on average (15% of their mean size), and too high in 4. On the same structures the error was 0.34 eV (15%) in HSE06-D3(BJ), 0.43 eV (19%) in rev-vdW-DF2, 0.49 eV (21%) in RPBE. Of 8 differences over 0.3 eV between those cases, r²SCAN+rVV10 had the right sign in 8, and was off by 0.63 eV (39%) on average. Most of the references rest on desorption peaks with an assumed prefactor, and are uncertain by about 15%. The largest misses, on diamond, are each for one mechanism. RPBE has no dispersion term, so can put a state that dispersion binds, as it does a large adsorbed molecule, far too high. The methods' agreement is therefore also counted without it."], "members": [{"member": "(001)-2×1, at the two atoms of one dimer (Ge–F and Ge–H)", "r²SCAN+rVV10": 1.65, "HSE06-D3(BJ)": 1.45, "rev-vdW-DF2": 1.31, "RPBE": 1.07}, {"member": "(111)-2×2 with adatoms, at an adatom and the nearest rest atom (Ge–F and Ge–H)", "r²SCAN+rVV10": 1.38, "HSE06-D3(BJ)": 1.33, "rev-vdW-DF2": 1.09, "RPBE": 0.95}], "agreement": {"margin": 0.03, "all methods but RPBE": {"on_each_member's_sign": {"agree": 2, "disagree": 0}, "on_each_pair's_order": {"agree": 1, "disagree": 0}}, "all methods": {"on_each_member's_sign": {"agree": 2, "disagree": 0}, "on_each_pair's_order": {"agree": 1, "disagree": 0}}, "HSE06-D3(BJ) against r²SCAN+rVV10": {"on_each_member's_sign": {"agree": 2, "disagree": 0}, "on_each_pair's_order": {"agree": 1, "disagree": 0}, "mean_difference": -0.125, "mean_absolute_difference_as_percent_of_the_mean_size": 8.3, "mean_absolute_difference_in_changes_between_members_as_percent_of_their_mean_size": 55.6}, "rev-vdW-DF2 against r²SCAN+rVV10": {"on_each_member's_sign": {"agree": 2, "disagree": 0}, "on_each_pair's_order": {"agree": 1, "disagree": 0}, "mean_difference": -0.315, "mean_absolute_difference_as_percent_of_the_mean_size": 20.8, "mean_absolute_difference_in_changes_between_members_as_percent_of_their_mean_size": 18.5}, "RPBE against r²SCAN+rVV10": {"on_each_member's_sign": {"agree": 2, "disagree": 0}, "on_each_pair's_order": {"agree": 1, "disagree": 0}, "mean_difference": -0.505, "mean_absolute_difference_as_percent_of_the_mean_size": 33.3, "mean_absolute_difference_in_changes_between_members_as_percent_of_their_mean_size": 55.6}}}]}